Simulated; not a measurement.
{"formula": "MgFe2O4", "space_group": "Imma", "property": "the elastic constants, and the bulk, shear and Young's moduli", "method": {"name": "small strains, starting from the crystal as relaxed in r²SCAN+D3", "program": "our DFT code", "run_in": "r²SCAN+D3", "as_run": ["Our DFT code strained the relaxed crystal, in r²SCAN+D3."], "by_quantity": ["elastic constant C₁₁, elastic constant C₁₂, elastic constant C₁₃, elastic constant C₃₃, elastic constant C₄₄, elastic constant C₆₆: r²SCAN+D3; in the model cell's axes, which needn't be the real crystal's"], "in_general": "The cell is strained slightly along each independent direction, its atoms are relaxed, and the elastic constants are read from the stresses, in the ground state's own method and magnetic order. The moduli are Hill's means for a dense polycrystal at 0 K. They say how a perfect crystal gives at first, and nothing of when it yields or breaks. Our DFT code, VASP or ABINIT gives the forces and stresses, and our own scripts fit the constants to them. Outside our DFT code they also relax the atoms, and they correct VASP's stress for its cutoff.", "caveats": ["The real crystal is a cubic spinel that is mostly inverse, with Mg and Fe mixed on the octahedral sites. This is an ordered model of the wholly inverse one, in Imma, whose a and b axes lie at 45° to the cube's."]}, "notes": ["Our DFT code strained the relaxed crystal, in r²SCAN+D3."], "caution": "Some of these results are doubtful; see the notes after them.", "structure": {"cell": {"a": 5.874, "b": 5.908, "c": 8.304}, "sites": [["Mg", "4a", 0, 0, 0], ["Fe", "4c", 0.25, 0.25, 0.25], ["Fe", "4e", 0, 0.25, 0.6205], ["O", "8h", 0, 0.0124, 0.2492], ["O", "8i", 0.2414, 0.25, 0.0125]], "relaxed_in": "r²SCAN+D3", "starting_structure": "a guess, made by putting its elements into the structure of NiFe2O4 from the Materials Project"}, "values": {"bulk_modulus_in_GPa": 186, "shear_modulus_in_GPa": 83, "Young's_modulus_in_GPa": 216}, "notes_on_the_results": {"notes": ["Elastic constants in GPa (atoms relaxed under strains of about 1%, x along a and y in the plane of a and b): C₁₁ = 305, C₁₂ = 110, C₁₃ = 137, C₂₂ = 304, C₂₃ = 151, C₃₃ = 274, C₄₄ = 98.5, C₅₅ = 99.2, C₆₆ = 63.1.", "A polycrystal, by Hill's mean: bulk modulus 186 GPa, shear modulus 82.6 GPa, Young's modulus 216 GPa, Poisson's ratio 0.31."], "on_the_method": {"caveats": ["D3's coefficients change steeply with this crystal's size, which may have given it a false cell, energy, modulus or magnetic order."]}}, "run_times": {"this_calculation": ["Our DFT code, r²SCAN+D3 relaxation in a fixed cell for the elastic constants, 7 runs (14 atoms, 7×7×7 k-mesh, spin-polarised): from 19 s to 48 s (both of those: 4 steps) on 16 vCPUs, summing to 3.6 min."]}}